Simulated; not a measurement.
{"formula": "HgIn2Te4", "space_group": "I-4", "property": "the gap in a hybrid made for molecules, with unscreened exchange at long range", "method": {"name": "a long-range corrected hybrid, starting from the crystal as relaxed in r²SCAN+rVV10", "program": "dft", "settings": {"hybrid": "LC-wPBE"}, "run_in": "LC-ωPBE", "as_run": ["The DFT code calculated the crystal as relaxed in r²SCAN+rVV10, with no atom moved, in LC-ωPBE, which has no exact exchange at short range and 100% at long range, on PBE."], "in_general": "CAM-B3LYP (Yanai et al., 2004) and LC-ωPBE (Vydrov and Scuseria, 2006) lack a crystal's screening. Spin–orbit coupling and zero-point motion are left out. Allowing for those, in our tests CAM-B3LYP's gaps were 1 to 3 eV too wide in semiconductors and main-group oxides, and LC-ωPBE's 4 to 5, reaching 5 and 7 with partly filled d shells. CAM-B3LYP was within about 1 eV in alkali halides and alkaline-earth fluorides. The DFT code gives the levels and the moments. Our own scripts find the band edges, taking levels between the k-mesh's points from a like hybrid of shorter range.", "caveats": ["Spin–orbit coupling, which is left out, may narrow this gap. In our tests on 257 tellurides, pooled over methods from PBE and r²SCAN to hybrids and G₀W₀, it took 0.2 eV off the gap in the median, and up to 0.6.", "Two orderings of Hg and In have been reported. This is the one in I-4, and the one in I-42m is calculated apart."]}, "notes": ["The DFT code calculated the crystal as relaxed in r²SCAN+rVV10, with no atom moved, in LC-ωPBE, which has no exact exchange at short range and 100% at long range, on PBE."], "values": {"band_gap_by_LC-ωPBE_in_eV": 5.46}, "structure": {"cell": {"a": 6.284, "c": 12.457}, "sites": [["Hg", "2a", 0, 0, 0], ["In", "2b", 0, 0, 0.5], ["In", "2c", 0, 0.5, 0.25], ["Te", "8g", 0.2221, 0.2732, 0.6383]], "relaxed_in": "r²SCAN+rVV10", "starting_structure": "a measured one from the Crystallography Open Database"}, "notes_on_the_results": {"notes": ["Band gap (LC-ωPBE): 5.46 eV, direct, at Γ. Spin–orbit coupling, which is left out, may narrow this gap. In our tests on 257 tellurides, pooled over methods from PBE and r²SCAN to hybrids and G₀W₀, it took 0.2 eV off the gap in the median, and up to 0.6. r²SCAN+rVV10's own gap is 0.96 eV, and direct."]}, "run_times": {"this_calculation": ["LC-ωPBE single point (7 atoms, 75 k-points): 62 s on 16 vCPUs (AMD EPYC).", "The DFT code, double-range-separated hybrid single point with band energies (7 atoms, 75 k-points, bands at 2 k-points): 97 s on 16 vCPUs (AMD EPYC).", "Together these used 42 vCPU-minutes."]}}